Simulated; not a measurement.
{"formula": "Na3ScTi2Se6", "space_group": "C2/m", "property": "magnetic ground state among collinear orders", "method": {"name": "r²SCAN", "program": "dft", "known_error": "On insulators without a U in our tests, it told rightly whether a magnet has a net moment or is an antiferromagnet in 124 of 135, missed measured ordered moments by 0.4 μB on average, and gave an order to 9 of 22 that really have none. Its competing phases and elements may have used any of our builds. Put on one zero, their energies agreed within 0.13 meV per atom in nine of ten, but about one magnetic run in fifty ended in another state."}, "notes": ["The moments are spins alone, and a site's is that within a sphere whose radius is about 0.4 of its atom's shortest bond."], "caution": "Some of these results are doubtful; see the notes after them.", "values": {"magnetic_order": "antiferromagnetic", "kind_of_order_is_decided_in_this_method": true, "net_moment_μB_per_formula_unit": 0.0, "site_moments_μB": {"Ti": [0.83, -0.83]}, "list_of_orders": [{"order": "the ground state's order (spins opposed in none of the Ti–Ti pairs at 3.82 Å, all at 3.86 Å, none at 7.23 Å and none at 7.25 Å)", "energy_meV_per_magnetic_atom": -12.2}, {"order": "spins opposed in none of the Ti–Ti pairs at 3.82 Å, all at 3.86 Å, all at 7.23 Å and all at 7.25 Å", "energy_meV_per_magnetic_atom": -10.8}, {"order": "spins opposed in half of the Ti–Ti pairs at 3.82 Å, none at 3.86 Å, half at 7.23 Å and none at 7.25 Å", "energy_meV_per_magnetic_atom": -4.4}, {"order": "spins opposed in half of the Ti–Ti pairs at 3.82 Å, none at 3.86 Å, half at 7.23 Å and all at 7.25 Å", "energy_meV_per_magnetic_atom": -3.9}, {"order": "parallel spins", "energy_meV_per_magnetic_atom": 0}, {"order": "spins opposed in all of the Ti–Ti pairs at 3.82 Å, all at 3.86 Å, none at 7.23 Å and all at 7.25 Å", "energy_meV_per_magnetic_atom": 1.5}]}, "structure": {"cell": {"a": 6.654, "b": 11.537, "c": 7.243, "beta": 108.14}, "sites": [["Na", "2a", 0, 0, 0], ["Na", "4g", 0, 0.3351, 0], ["Sc", "2d", 0, 0.5, 0.5], ["Ti", "4h", 0, 0.1697, 0.5], ["Se", "4i", 0.2297, 0, 0.7134], ["Se", "8j", 0.2403, 0.3301, 0.7167]], "relaxed_in": "r²SCAN", "starting_structure": "a calculated one from the Alexandria database"}, "ground_state": {"method": "r²SCAN", "program": "dft", "energy_above_hull_meV_per_atom": 10}, "notes_on_the_results": {"notes": ["By their coarse meshes of k-points, the list's energies can be several meV off.", "Spins are parallel out to 3.81 Å, and opposed in all of the Ti–Ti pairs at 3.92 Å. The spins form (010) layers 1.9 to 3.9 Å apart, two up and two down.", "This is the lowest state found from 13 collinear starts. The list's distances and energies, per Ti, are from rougher runs with fewer k-points, on the structure relaxed from parallel spins. With the two compared states relaxed and with the full k-points, this state lies 15.6 meV per Ti below parallel spins. The list leaves out further states, from +1.0 up. In the list, the state at 0 is a metal.", "Without a U, the gap in r²SCAN of a compound with moments on an open d shell can be several times too narrow."]}}